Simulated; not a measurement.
{"formula": "AgInS2", "space_group": "I-42d", "property": "the gap in a hybrid whose share of exact exchange follows the crystal's screening", "method": {"name": "a dielectric-dependent hybrid, starting from the crystal as relaxed in r²SCAN", "program": "dft", "run_in": "DD-r²SCANH with spin–orbit coupling", "in_general": "DD-r²SCANH is r²SCAN with a share 1/ε∞ of exact exchange at every range. Elements beyond Ni bring spin–orbit coupling, except beside some lanthanides. Zero-point motion, narrowing wide gaps by up to 1 eV, is omitted. Allowing for both, over 39 solids (Riemelmoser et al., 2026, Nat. Commun. 17, 8323) its mean error was 0.1 eV for gaps under 4.5 eV and 0.4 above. HSE06 rivals it only below 2 eV. The DFT code gives the permittivity and the levels, and our own scripts find the band edges among them.", "caveats": ["This hybrid has no fitted number, but its authors chose r²SCAN as its base by agreement with measured band gaps, and this crystal may have been among those compared."]}, "notes": ["The DFT code calculated the crystal as relaxed in r²SCAN, with no atom moved, in the dielectric-dependent hybrid DD-r²SCANH, which here is r²SCAN with 15.1% exact exchange at every range."], "structure": {"cell": {"a": 5.897, "c": 11.328}, "sites": [["Ag", "4a", 0, 0, 0], ["In", "4b", 0, 0, 0.5], ["S", "8d", 0.2618, 0.25, 0.125]], "relaxed_in": "r²SCAN", "starting_structure": "a measured one from the Crystallography Open Database"}, "values": {"band_gap_by_DD-r²SCANH_in_eV": 1.73, "excess_of_the_least_direct_gap_over_the_band_gap_by_DD-r²SCANH_in_eV": 0, "electronic_permittivity_by_r²SCAN": 6.61}, "notes_on_the_results": {"notes": ["That share is the inverse of the electronic permittivity, which by perturbation theory in r²SCAN is 6.61, the mean of the principal values 6.59, 6.62 and 6.62.", "Band gap in DD-r²SCANH, with spin–orbit coupling: 1.73 eV, direct, at Γ. Without the coupling the band gap is 1.74 eV."]}, "run_times": {"this_calculation": ["r²SCAN DFPT permittivity and Born charges with their ground state (8 atoms, 147 k-points, 147-point k-mesh for the density and further k-points of its own for the field's response): 27 s on 16 vCPUs (AMD EPYC).", "r²SCAN-based global hybrid single point (8 atoms, 75 k-points): 48 s on 16 vCPUs (Intel Xeon).", "r²SCAN-based global hybrid single point with band energies (8 atoms, 75 k-points, bands at 2 k-points): 69 s on 16 vCPUs (AMD EPYC).", "r²SCAN+SOC single point with band energies (8 atoms, 75 k-points, with a search for the band edges over many further k-points): 19 s on 16 vCPUs (Intel Xeon).", "r²SCAN-based global hybrid+SOC single point (8 atoms, 75 k-points): 2.9 min on 16 vCPUs (Intel Xeon).", "Together these used 90 vCPU-minutes."]}}